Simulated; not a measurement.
{"formula": "YPt2CuSi2", "space_group": "P-3m1", "property": "band gap", "method": {"name": "HSE06, without phonons or spin–orbit coupling", "program": "dft", "known_error": "In our tests HSE06 closed several narrow gaps, of up to 0.3 eV, and an optical one of 0.75 eV. A zero can also be false where the real crystal has a lower symmetry."}, "values": {"band_gap_eV": 0.0, "band_gap_with_spin_orbit_eV": null}, "structure": {"cell": {"a": 4.152, "c": 6.656}, "sites": [["Y", "1a", 0, 0, 0], ["Pt", "2d", "1/3", "2/3", 0.3041], ["Cu", "1b", 0, 0, 0.5], ["Si", "2d", "1/3", "2/3", 0.6931]], "relaxed_in": "r²SCAN", "starting_structure": "a calculated one from the Alexandria database"}, "ground_state": {"method": "r²SCAN", "program": "dft", "energy_above_hull_meV_per_atom": 81, "band_gap_eV": 0.0, "band_gap_with_spin_orbit_eV": 0.0, "magnetic_order": "none"}, "notes_on_the_results": {"notes": ["HSE06 with spin–orbit coupling wasn't run, since so plain a metal would have no gap with it either."]}, "run_times": {"this_property": ["HSE06 single point with band energies (6 atoms, 196 k-points, bands at 8 k-points): 17 s on 16 vCPUs (AMD EPYC)."]}}